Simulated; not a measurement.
{"formula": "RhGeTe", "space_group": "Pbca", "property": "point defect", "of": {"defect": "Ge vacancy"}, "method": {"name": "HSE06 supercell at one k-point, with the atoms held where r²SCAN left them after a search in PBEsol, and corrected for its size", "program": "VASP 6.6.1, with our DFT code for the band gap and the permittivities, and pydefect 0.10.1 for the correction", "known_error": "This sort of defect wasn't checked systematically, but donors' levels deeper than 0.1 eV were 0.3 eV from measured ones on average, and anion vacancies' 0.5 eV."}, "notes": ["Charges from +2 to −4 were calculated, in a supercell of 96 atoms whose images lie 12.8 Å apart. There, at one mean-value k-point, away from Γ, VASP relaxed 15 defect structures with PBEsol, and then, with r²SCAN, the best at each charge that the defect held. A relaxation stops, often at its first step in the second functional, once it is predicted to gain under 4 meV more in the first or 8 meV in the second, and that gain is counted. One that runs out of steps may have up to 50 meV left. The size correction (after Kumagai and Oba) uses a static permittivity of 26 to 29 by axis, from our DFT code's perturbation theory with r²SCAN. That functional gives this crystal a direct gap of only 0.49 eV, so the permittivity is a rough one, from a coarse k-mesh that avoids the points of high symmetry.", "VASP then ran HSE06 on three of the defect's structures and on the perfect cell, with the atoms held. Those are the states that were stable in r²SCAN or might become so, and the hybrid hasn't tested any other charge. The valence-band top is the perfect cell's highest level, moved by r²SCAN's step from its k-point to the true top, and the gap of 0.7 eV is HSE06's by our DFT code. These values leave out spin–orbit coupling, which hardly changes the ground state's gap.", "Each charge's spin was chosen at a k-point that splits degenerate levels, and in PBEsol unless another came close there, so a higher one may be the true one."], "caution": "Some of these results are doubtful; see the notes after them.", "structure": {"cell": {"a": 6.39, "b": 6.423, "c": 11.611}, "sites": [["Rh", "8c", 0.0035, 0.1126, 0.1105], ["Ge", "8c", 0.1549, 0.7322, 0.5699], ["Te", "8c", 0.1161, 0.5022, 0.8261]], "relaxed_in": "r²SCAN", "starting_structure": "a calculated one from the Materials Project"}, "values": {"host_band_gap_eV": 0.66, "stable_charges": [0, -1, -2], "transition_levels": [{"charges": "0/-1", "above_valence_band_eV": 0.57, "below_conduction_band_eV": 0.09}, {"charges": "-1/-2", "above_valence_band_eV": 0.64, "below_conduction_band_eV": 0.03}]}, "ground_state": {"method": "r²SCAN", "program": "our DFT code", "energy_above_hull_meV_per_atom": 0, "magnetic_order": "none"}, "notes_on_the_results": {"notes": ["As the Fermi level rises through the gap, the defect's charge goes from 0 to −1, then −2. (0/−1) lies 0.57 eV above the valence-band top and 0.09 eV below the conduction-band bottom. (−1/−2) lies 0.64 eV above the valence-band top and 0.03 eV below the conduction-band bottom. No positive state was found to be stable in the gap.", "Counting from the valence-band top, the study from r²SCAN's energies, in the same gap, has no level in the gap.", "At a charge of 0, its 3 nearest Rh (at first 2.45 Å away) move about 0.15 Å outwards, and its nearest Te (at first 2.73 Å away) moves about 0.3 Å inwards. At a charge of −1, with one unpaired electron and 48% of the atoms' spin on two Rh, its 3 nearest Rh (at first 2.45 Å away) move about 0.15 Å outwards, and its nearest Te (at first 2.73 Å away) moves about 0.25 Å inwards. At a charge of −2, with two unpaired electrons and 50% of the atoms' spin on two Rh, its 3 nearest Rh (at first 2.45 Å away) move about 0.15 Å outwards, and its nearest Te (at first 2.73 Å away) moves about 0.25 Å inwards.", "That near the conduction-band bottom, and at so high a charge, (−1/−2) may not lie in the gap at all, given the error of the correction for the cell's size.", "The charge −1 is stable by only 0.04 eV, which is within this method's error, so it may not be stable at all.", "The remaining notes are on the crystal's structure and ground state.", "The ground state's band edges weren't searched for again with spin–orbit coupling, so its gap with that may be too wide.", "In r²SCAN, a gap as narrow as this crystal's is often half the real one, or less."]}, "run_times": {"this_property": ["Our DFT code, r²SCAN single point (24 atoms, 18 k-points): 15 s on 4 vCPUs (Intel Xeon 6975P-C).", "Our DFT code, HSE06 single point with band energies (24 atoms, 54 k-points, bands at 5 k-points): 7.0 min on 32 vCPUs (AMD EPYC).", "Our DFT code, HSE06 single point (24 atoms, 54 k-points): 3.8 min on 32 vCPUs (AMD EPYC).", "Our DFT code, r²SCAN single point with band energies (24 atoms, 75 k-points, bands at 4 k-points): 35 s on 4 vCPUs (Intel Xeon 6975P-C).", "Our DFT code, r²SCAN DFPT permittivity and Born charges with their ground state (24 atoms, 18 k-points): 9.4 min on 16 vCPUs (AMD EPYC).", "Our DFT code, r²SCAN DFPT Γ-point phonons with their ground state (24 atoms, 18 k-points): 90 min on 16 vCPUs (AMD EPYC).", "pydefect, finite-size charge corrections, 20 runs: 2 to 4 s each on 4 vCPUs, summing to 53 s.", "Its runs, timed or not, include those on the perfect crystal, and the semilocal search for the defect's structures."]}}